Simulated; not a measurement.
{"formula": "Sc2Pd3Zn4", "space_group": "C2/m", "property": "Bader charges", "method": {"name": "r²SCAN, with Bader's analysis of the density", "program": "our DFT code", "known_error": "In our tests on over 100 crystals, our DFT code's and VASP's mean charges of an element differed by 0.01 e in the median, and by about 0.3 e at most, in perchlorates, where our DFT code's match a calculation with all the electrons."}, "notes": ["Sites are numbered by element in the order of the structure's list, and are given only where an element's atoms differ by 0.05 e or more.", "A Bader charge is not an oxidation state: in a salt it's usually smaller, and in an alloy it also counts how the atoms share the space.", "Our own script averages the atoms' charges, and gives any maximum of the density on a bond between two like atoms of a non-metal or metalloid to those atoms.", "Electrons between the atoms, as in an electride, count as an atom's unless the density has a maximum there."], "values": {"mean_charges_e": {"Sc": 1.57, "Pd": -0.92, "Zn": -0.1}, "charges_of_unlike_sites_e": {"Pd1": -1.04, "Pd2": -0.86, "Zn1": 0.0, "Zn2": -0.19}, "mean_basin_volumes_Å3": {"Sc": 10.4, "Pd": 19.7, "Zn": 15.0}}, "structure": {"cell": {"a": 8.84, "b": 3.945, "c": 8.423, "beta": 107.65}, "sites": [["Sc", "4i", 0.3284, 0, 0.7675], ["Pd", "2a", 0, 0, 0], ["Pd", "4i", 0.333, 0, 0.4292], ["Zn", "4i", 0.0092, 0, 0.3501], ["Zn", "4i", 0.3358, 0, 0.1067]], "relaxed_in": "r²SCAN", "starting_structure": "a calculated one from the Alexandria database"}, "ground_state": {"method": "r²SCAN", "program": "our DFT code", "energy_above_hull_meV_per_atom": 30, "magnetic_order": "none"}, "run_times": {"this_property": ["Our DFT code, r²SCAN single point with Bader charges (9 atoms, 640 k-points): 15 s on 16 vCPUs (AMD EPYC)."]}}